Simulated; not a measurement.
{"formula": "BaBiO2F", "space_group": "P2_1/m", "property": "relaxed structure and formation energy", "method": {"name": "r²SCAN", "program": "dft", "known_error": "On oxides and halides in our tests, it missed measured formation enthalpies by 0.07 eV per atom and volumes by 1% on average. Its competing phases and elements may have used any of our builds. Put on one zero, their energies agreed within 0.13 meV per atom in nine of ten, but about one magnetic run in fifty ended in another state."}, "notes": ["The values with spin–orbit coupling rest on a further run, with no atom moved. All the others leave it out. In our tests on four compounds of Pb, formation energies lay 0.12 eV per atom below measured enthalpies on average without the coupling, and 0.03 below with it.", "The hull is built from a list of measured and predicted phases of these elements, in the same method. Most of those were relaxed by a learned potential and then loosely by DFT, which in a few left the potential's cell as it was.", "Without spin–orbit coupling, which lowers free atoms of Tl, Pb, Bi and Po, the cohesive energy is too high.", "A label such as O1 counts that element's sites, in the structure's order.", "The formation energy is relative to bcc Ba, rhombohedral Bi, O₂ molecules and F₂ molecules.", "Our list of phases has no other structure of this formula, so none was compared."], "caution": "Some of these results are doubtful; see the notes after them.", "values": {"formation_energy_eV_per_atom": -2.487, "energy_above_hull_meV_per_atom": 50, "cohesive_energy_eV_per_atom": 4.66, "band_gap_eV": 3.27, "gap_is_direct": false, "least_direct_gap_eV": 3.61, "density_g_per_cm3": 6.05, "volume_Å3_per_atom": 21.8, "magnetic_order": "none", "formation_energy_with_spin_orbit_eV_per_atom": -2.411, "band_gap_with_spin_orbit_eV": 3.19, "least_direct_gap_with_spin_orbit_eV": 3.55, "dimensions_of_bonding": 3, "is_polar": false, "nearest_neighbours_Å": {"Bi–O": 2.05, "Ba–F": 2.61}, "neighbours": {"Ba": "3 F (1 at 2.61 and 2 at 2.69 Å) and 4 O (2 at 2.67, 1 at 2.69 and 1 at 3.03 Å)", "Bi": "4 O (1 at 2.05, 1 at 2.17 and 2 at 2.29 Å) [BiO₄, all to one side, with angles of 72, 87, 107 and 140°]", "O1": "1 Bi at 2.05 Å and 3 Ba (2 at 2.67 and 1 at 2.69 Å)", "O2": "3 Bi (1 at 2.17 and 2 at 2.29 Å) and 1 Ba at 3.03 Å", "F": "3 Ba (1 at 2.61 and 2 at 2.69 Å)"}, "shortest_distances_of_other_pairs_Å": {"Bi–Bi": 3.61, "Ba–Bi": 3.96}, "lowest_mixture_of_other_formulas": [{"formula": "BaBi2O4", "space_group": "C2/m", "share_of_atoms": 0.7, "formation_energy_eV_per_atom": -1.831, "structure_is_by_analogy": true}, {"formula": "BaF2", "space_group": "Fm-3m", "share_of_atoms": 0.3, "formation_energy_eV_per_atom": -4.183, "structure_is_from": "the Materials Project"}], "energy_above_that_mixture_meV_per_atom": 50}, "structure": {"cell": {"a": 6.986, "b": 4.308, "c": 8.205, "beta": 118.02}, "sites": [["Ba", "2e", 0.2239, 0.25, 0.4665], ["Bi", "2e", 0.1826, 0.25, 0.9622], ["O", "2e", 0.0254, 0.25, 0.6796], ["O", "2e", 0.9367, 0.25, 0.0522], ["F", "2e", 0.529, 0.25, 0.3683]], "relaxed_in": "r²SCAN", "before_relaxation": {"source": "a calculated one from the Open Quantum Materials Database", "space_group": "P2_1/m", "cell": {"a": 6.363, "b": 4.256, "c": 7.836, "beta": 108.14}, "sites": [["Ba", "2e", 0.2234, 0.25, 0.4383], ["Bi", "2e", 0.1943, 0.25, 0.937], ["O", "2e", 0.0113, 0.25, 0.6725], ["O", "2e", 0.9303, 0.25, 0.0611], ["F", "2e", 0.5759, 0.25, 0.344]]}}, "notes_on_the_results": {"notes": ["DFT reaches this structure both by itself and after a learned potential has taken the relaxation's first steps. No distortion of lower symmetry was looked for, except any that an order of spins or orbitals brings, so the crystal may be unstable against one.", "The crystal's relaxation moved far from the starting structure.", "Through its 4 O and 3 F, Ba shares edges with 6 Ba and 2 Bi, and corners with 2 Bi. Through its 4 O, Bi shares edges with 2 Ba and 2 Bi, and corners with 2 Ba and 2 Bi (Bi–O–Bi 140°).", "No moments survive from a start with parallel spins.", "The band gap is indirect, from the zone-boundary point k = (0, 0, 0.5) to the zone-boundary point k = (0.5, 0, −0.5). The least direct gap lies at a point near k = (0.28, 0.02, −0.6). Here k is in the reciprocal axes of the conventional cell.", "Without spin–orbit coupling, a wide gap in r²SCAN of an oxide of Bi is typically within about 10% of the measured edge of absorption."]}, "run_times": {"relaxation_and_ground_state": ["The learned potential PET-MAD, first guess at the structure, which DFT may not use (10 atoms): 19 s on 4 vCPUs (AMD EPYC).", "r²SCAN single point, 4 runs (10 atoms): from 5 s (32 k-points) to 15 s (180 k-points) on 4 vCPUs (AMD EPYC), summing to 49 s.", "r²SCAN relaxation, 3 runs (10 atoms): from 9 s (32 k-points, 2 steps) to 17 s (48 k-points, 7 steps) on 4 vCPUs (AMD EPYC), summing to 39 s.", "r²SCAN single point with band energies (10 atoms, 48 k-points, bands at 110 k-points): 10 s on 16 vCPUs (AMD EPYC).", "r²SCAN single point with band energies, 2 runs (10 atoms, 48 k-points): 7 s (bands at 10 k-points) and 14 s (bands at 47 k-points) on 4 vCPUs (AMD EPYC).", "r²SCAN+SOC single point with band energies (10 atoms, 32 k-points, bands at 13 k-points): 8 s on 16 vCPUs (AMD EPYC).", "Together these used 13 vCPU-minutes."]}}